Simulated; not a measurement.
{"formula": "KErW2O8", "space_group": "C2/c", "property": "elastic stiffness", "method": {"name": "r²SCAN, from the stresses under strains of about 1% with the atoms relaxed, at 0 K", "program": "our DFT code", "known_error": "In our tests of r²SCAN on semiconductors and insulators without moments, the bulk modulus was typically 6% from the measured one (167 crystals), and the shear modulus 4%, mostly too high (57)."}, "notes": ["The constants are the independent ones, in Voigt's notation, with x along a and y in the plane of a and b.", "The first three moduli are a polycrystal's, as Hill's means of Reuss's and Voigt's bounds, and they give the sound speeds and the Debye temperature. The hydrostatic bulk modulus is a single crystal's, in the limit of zero pressure. The minimum conductivity is Cahill's estimate of what vibrations alone would carry in the same solid fully disordered, at high temperature, and isn't the crystal's.", "An elastically stable crystal can still have unstable vibrations.", "With 4f held in the core, any softening from those electrons' order or their response to a strain is left out. In our tests on 19 such crystals of trivalent lanthanides, eight of them elements, the bulk modulus was typically 4% from the measured one.", "The values leave out spin–orbit coupling.", "The remaining notes are on the crystal's structure and ground state.", "Er is calculated as trivalent, with its 4f electrons held in the core, so their moment and levels are left out. Its PAW file is pslibrary's, regenerated with an added f projector that was set by agreement with VASP.", "The gap in r²SCAN is usually too narrow, but the 4f levels that are left out, above all Pr's and Tb's, can really lie inside a wide gap, and make the real one narrower still.", "The ground state's values with spin–orbit coupling are our DFT code's without it, plus the changes that VASP finds in r²SCAN, since our DFT code can't add it with our PAW files that hold 4f electrons in the core."], "structure": {"cell": {"a": 10.614, "b": 10.287, "c": 7.516, "beta": 130.8}, "sites": [["K", "4e", 0, 0.2006, 0.25], ["Er", "4e", 0, 0.7722, 0.25], ["W", "8f", 0.1974, 0.5005, 0.7361], ["O", "8f", 0.0232, 0.391, 0.9692], ["O", "8f", 0.125, 0.0825, 0.6885], ["O", "8f", 0.1918, 0.4236, 0.4443], ["O", "8f", 0.2235, 0.1579, 0.1231]], "relaxed_in": "r²SCAN", "starting_structure": "a calculated one from the Materials Project"}, "values": {"bulk_modulus_GPa": 107, "shear_modulus_GPa": 44.5, "young_modulus_GPa": 117, "poisson_ratio": 0.32, "elastically_stable": true, "elastic_constants_GPa": {"C11": 139, "C12": 63.5, "C13": 79.2, "C22": 186, "C23": 94.9, "C33": 183, "C44": 63.7, "C55": 61.8, "C66": 30.0, "C15": -5.3, "C25": 10.9, "C35": 21.0, "C46": -18.8}, "density_g_per_cm3": 7.51, "hydrostatic_bulk_modulus_GPa": 105, "bulk_modulus_bounds_GPa": [105, 109], "shear_modulus_bounds_GPa": [40.0, 49.1], "universal_anisotropy_index": 1.2, "bulk_over_shear_modulus": 2.4, "young_moduli_along_x_y_z_GPa": [97.5, 132, 110], "linear_compressibilities_along_x_y_z_per_TPa": [4.72, 2.75, 2.08], "longitudinal_sound_speed_km_per_s": 4.71, "transverse_sound_speed_km_per_s": 2.44, "mean_sound_speed_km_per_s": 2.73, "debye_temperature_K": 346, "minimum_lattice_thermal_conductivity_W_per_m_K": 0.97}, "ground_state": {"method": "r²SCAN", "program": "our DFT code", "energy_above_hull_meV_per_atom": 0, "magnetic_order_without_4f_moments": "none"}, "run_times": {"this_property": ["Our DFT code, r²SCAN relaxation in a fixed cell for the elastic constants, 9 runs (24 atoms, 60 k-points): from 10 s (1 step) to 30 s (6 steps) on 16 vCPUs (AMD EPYC), summing to 3.4 min."]}}